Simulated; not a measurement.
{"material": "amorphous Sb₃₁Ge₂₀S₄₉", "family": "infrared chalcogenide glasses", "design": {"base": "S", "second": "Sb", "second_percent": 31, "third": "Ge", "third_percent": 20, "fourth": null, "fourth_percent": 0}, "nominal_atomic_percent": {"Ge": 20.0, "S": 49.0, "Sb": 31.0}, "method": "One cell of this glass, which learned potentials quenched from the melt and DFT then relaxed. One cell's values scatter about the glass's. The melts were cooled under a load, which was chosen to bring six trial glasses near their measured densities. So fast a quench leaves more disorder than a real glass has, and the composition may really crystallise or unmix. VASP then calculated the cells in r²SCAN+rVV10 at one k-point, without spin. A cell counts as relaxed if no force is over 0.15 eV/Å. A learned potential proposes how the ions follow a strain or a field, and directions in which it slides are pinned. That can leave one cell's modulus a fifth too high. The moduli are Voigt's averages, an upper bound. Neighbours are counted within 0.4 Å of the sum of their covalent radii but not across four-membered rings, and their means are over the atoms. The mean bond length averages each kind of bond's median. The formation energy is from the elements' crystals and molecules, whose runs had their own cutoff and k-meshes, with no correction. The electrons' responses are plain r²SCAN's. The spectrum is of independent electrons on a finer mesh, with the empty bands raised by HSE06's shift. Tauc's line is fitted where α is 100,000 to 400,000 per cm. The index is at 1550 nm, from that spectrum alone. The index leaves out the defects' absorption, below the Tauc gap or under 0.25 eV in r²SCAN. A nearly gapless cell's index can be a fifth from the others'.", "check_against_measurements": {"summary": "Against measurements on chalcogenide films and glasses, this method's mean error, and its root-mean-square error in a change, were: density 3% low and 4% (32 cases, and 1 with no value); Young's modulus 14% low and 20% (32 cases); index 7% high and 11% (18 cases); dielectric constant κ 4% high and 24% (8 cases, and 2 with no value); Tauc gap 22% low and 29% (27 cases). Over amorphous materials of all sorts, they were 1% high and 2% for 50 bond lengths, and 1% high and 13% for 53 coordination numbers. Between like materials the Tauc gap did no better than predicting no change. There were too few cases to judge dielectric constant κ. No formation energy or thermal conductivity was compared.", "properties": {"density": {"bar": "met", "least_change_taken_as_resolved": "10%"}, "Young's modulus": {"bar": "missed, with an error in a change of 20%, against a bar of 13% and 44% for predicting no change", "least_change_taken_as_resolved": "22%"}, "refractive index": {"bar": "missed, with an error in a change of 11%, against a bar of 3.5% and 22% for predicting no change", "least_change_taken_as_resolved": "13%"}, "mean bond length": {"bar": "missed, with an error in a change of 2.7% among films, against a bar of 2% and 22% for predicting no change", "least_change_taken_as_resolved": "4%"}, "mean coordination number": {"bar": "missed, with an error in a change of 13% (15% among films), against a bar of 10% and 69% for predicting no change", "least_change_taken_as_resolved": "17%"}}, "failed": {"Tauc gap, between like materials": "an error in a change of 29%, against a bar of 9% and 24% for predicting no change"}}, "atoms_in_the_cell": {"Ge": 20, "S": 50, "Sb": 32}, "density_g_per_cm3": 4.208, "youngs_modulus_gpa": 28.615, "mean_coordination": 2.745, "mean_bond_length_angstrom": 2.482, "formation_energy_ev_per_atom": -0.166, "bulk_modulus_gpa": 20.58, "shear_modulus_gpa": 11.281, "failures": [], "structure_from_the_learned_potential": {"cubic_cell_side_angstrom": 13.968, "positions_angstrom": {"Ge": [[7.507, 12.351, 10.713], [11.765, 5.825, 12.318], [11.479, 11.861, 6.958], [13.826, 11.649, 1.639], [3.981, 3.102, 0.285], [6.983, 9.471, 8.45], [1.28, 1.418, 1.691], [7.252, 3.838, 0.499], [3.982, 9.338, 10.49], [3.698, 12.137, 5.097], [11.166, 13.758, 1.207], [6.66, 11.497, 3.354], [12.608, 0.011, 4.534], [10.627, 12.31, 12.383], [8.437, 12.9, 5.96], [7.022, 1.233, 8.34], [5.896, 0.674, 13.168], [0.346, 4.495, 6.168], [5.194, 8.773, 12.632], [1.136, 2.271, 8.75]], "S": [[0.134, 2.601, 3.458], [6.402, 1.947, 11.444], [8.469, 12.784, 3.685], [7.193, 4.626, 2.753], [0.63, 6.102, 7.847], [5.685, 7.194, 5.121], [13.655, 6.004, 2.552], [9.455, 8.897, 2.834], [4.061, 5.362, 7.67], [13.297, 11.982, 8.175], [10.315, 13.753, 6.895], [6.306, 12.457, 12.64], [6.849, 1.421, 1.042], [3.111, 7.232, 10.384], [1.787, 2.839, 6.725], [9.538, 13.176, 10.509], [2.072, 7.428, 4.845], [6.191, 13.124, 9.073], [4.79, 9.828, 8.415], [8.214, 7.109, 13.651], [5.042, 2.322, 8.31], [7.332, 7.239, 8.466], [3.112, 11.42, 3.075], [12.727, 0.971, 0.09], [9.415, 13.565, 13.867], [4.11, 6.157, 1.917], [5.671, 11.113, 5.387], [3.43, 2.476, 2.528], [11.742, 11.523, 4.742], [2.145, 10.611, 10.359], [11.607, 11.599, 1.464], [3.544, 9.309, 0.121], [7.714, 10.11, 10.482], [3.667, 0.919, 13.336], [1.767, 0.146, 9.027], [12.661, 9.797, 10.734], [9.572, 3.47, 0.679], [12.933, 2.528, 9.021], [12.353, 7.928, 5.199], [0.408, 13.19, 3.225], [10.383, 10.166, 7.885], [2.428, 11.358, 6.731], [2.355, 3.304, 10.384], [10.984, 0.868, 3.103], [1.619, 3.689, 0.181], [13.865, 5.593, 11.457], [3.601, 0.341, 5.305], [10.868, 4.527, 4.147], [0.119, 9.546, 2.452], [7.108, 0.714, 6.144]], "Sb": [[0.932, 13.32, 6.817], [10.502, 3.395, 12.392], [9.839, 6.818, 1.565], [4.814, 12.648, 1.825], [10.676, 9.509, 12.171], [7.059, 9.044, 2.438], [10.102, 6.838, 10.518], [4.945, 4.882, 5.434], [12.377, 3.917, 2.223], [7.6, 9.538, 13.65], [5.214, 1.033, 3.456], [1.564, 5.022, 3.85], [8.765, 3.136, 3.888], [0.732, 9.501, 12.109], [8.742, 6.861, 6.467], [0.384, 3.287, 12.011], [10.956, 5.769, 7.985], [12.79, 7.944, 7.595], [12.016, 3.287, 6.701], [8.238, 4.661, 11.029], [4.561, 6.167, 12.131], [8.432, 10.219, 6.334], [4.127, 8.087, 3.43], [1.157, 12.068, 13.318], [12.165, 7.823, 0.126], [7.702, 4.18, 6.402], [2.563, 6.987, 0.135], [13.775, 9.907, 4.84], [13.022, 13.568, 12.014], [4.326, 1.097, 10.292], [2.8, 7.392, 7.393], [9.077, 2.968, 8.802]]}}, "structure_relaxed_by_dft": {"cubic_cell_side_angstrom": 13.999, "positions_angstrom": {"Ge": [[7.241, 12.32, 10.714], [11.678, 5.911, 12.435], [11.648, 11.875, 6.941], [13.941, 11.698, 1.599], [3.997, 3.068, 0.429], [7.039, 9.457, 8.459], [1.127, 1.291, 1.701], [7.113, 3.72, 0.616], [4.017, 9.281, 10.486], [3.741, 12.133, 5.18], [11.164, 13.689, 1.04], [6.722, 11.649, 3.414], [12.773, 0.541, 4.337], [10.422, 12.279, 12.143], [8.603, 12.943, 5.951], [7.334, 1.081, 8.455], [5.935, 0.658, 13.212], [0.407, 4.553, 6.096], [5.158, 8.673, 12.665], [1.146, 2.328, 8.723]], "S": [[0.017, 2.552, 3.445], [6.576, 1.886, 11.501], [8.662, 12.719, 3.685], [7.053, 4.31, 2.897], [0.573, 6.122, 7.851], [5.695, 6.903, 4.952], [13.464, 5.807, 2.035], [9.457, 9.036, 2.732], [4.069, 5.484, 7.668], [13.36, 12.056, 8.32], [10.482, 13.784, 6.852], [6.18, 12.427, 12.715], [6.94, 1.288, 1.08], [2.992, 7.232, 10.408], [1.845, 2.887, 6.706], [9.232, 13.284, 10.442], [2.127, 7.544, 4.876], [5.816, 13.005, 9.148], [4.816, 9.745, 8.402], [8.075, 6.954, 13.86], [5.339, 2.353, 8.324], [7.406, 7.245, 8.456], [3.21, 11.524, 3.102], [12.557, 0.927, 13.798], [9.324, 13.311, 13.865], [4.168, 6.131, 1.852], [5.728, 11.06, 5.402], [3.185, 2.386, 2.637], [12.092, 11.506, 4.802], [2.22, 10.622, 10.416], [11.722, 11.586, 1.484], [3.55, 9.298, 0.105], [7.683, 10.11, 10.521], [3.71, 0.951, 13.421], [1.858, 0.202, 8.995], [12.74, 9.877, 10.858], [9.525, 3.8, 0.651], [12.952, 2.499, 8.891], [12.327, 7.743, 5.087], [0.516, 13.349, 3.126], [10.493, 10.203, 7.878], [2.357, 11.342, 6.722], [2.266, 3.458, 10.34], [10.936, 0.909, 2.868], [1.795, 3.954, 0.047], [13.82, 5.792, 11.591], [3.682, 0.303, 5.518], [10.865, 4.489, 4.044], [0.414, 9.658, 2.329], [7.197, 0.634, 6.144]], "Sb": [[0.897, 13.346, 6.878], [10.288, 3.568, 12.319], [9.477, 6.637, 1.943], [4.884, 12.861, 1.943], [10.883, 9.598, 12.487], [7.072, 9.24, 2.41], [10.255, 7.325, 10.632], [4.576, 4.723, 5.406], [12.19, 3.677, 2.054], [7.612, 9.358, 13.619], [5.115, 1.172, 3.665], [1.966, 5.218, 3.984], [8.753, 3.039, 4.175], [0.827, 9.601, 12.214], [9.026, 6.822, 6.577], [0.427, 3.474, 12.016], [11.138, 5.659, 8.2], [12.82, 8.076, 7.473], [12.044, 3.343, 6.589], [8.238, 5.202, 11.005], [4.46, 6.091, 12.086], [8.511, 10.25, 6.362], [4.329, 8.1, 3.343], [1.077, 12.264, 13.262], [12.024, 7.33, 0.721], [7.703, 4.259, 6.611], [2.505, 6.88, 0.133], [13.861, 9.648, 4.877], [12.891, 13.498, 11.803], [4.565, 1.075, 10.2], [2.661, 7.438, 7.471], [9.214, 3.393, 8.919]]}}, "run_times": ["melt and quench on a learned NEP in LAMMPS, and an anneal on PET-MAD-S 1.6, 6 runs (98 to 102 atoms): 1,419 to 1,705 s each on 4 vCPUs (AMD EPYC).", "r²SCAN+rVV10 relaxation in VASP, 6 runs (98 to 102 atoms): 1,032 to 5,428 s each on 16 vCPUs (AMD EPYC, Intel Xeon).", "r²SCAN response to a field in VASP, 3 runs (98 to 102 atoms): 2,212 to 3,683 s each on 16 vCPUs (AMD EPYC).", "r²SCAN+rVV10 force constants in VASP, 3 runs (98 to 102 atoms): 479 to 720 s each on 16 vCPUs (AMD EPYC).", "r²SCAN+rVV10 elastic constants in VASP, 6 runs (98 to 102 atoms): 884 to 1,763 s each on 16 vCPUs (AMD EPYC).", "HSE06 levels in VASP, 4 runs (98 to 102 atoms): 166 to 223 s each on 16 vCPUs (AMD EPYC).", "r²SCAN optical spectrum in VASP, 4 runs (98 to 102 atoms): 369 to 754 s each on 16 vCPUs (AMD EPYC, Intel Xeon).", "r²SCAN response to a field in VASP, with no result: 8,094 s on 16 vCPUs (AMD EPYC)."]}